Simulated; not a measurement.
{"formula": "AgAuCl2", "space_group": "C2/m", "property": "spin–orbit splittings at the band edges", "method": {"name": "r²SCAN with spin–orbit coupling", "program": "dft", "known_error": "In our tests on 11 semiconductors with no atom heavier than tellurium, r²SCAN's split-off energies were typically 5% under the measured ones (in Carrier and Wei, arXiv:cond-mat/0403409), while its gaps are usually too narrow, and its spin splittings have had only one test against measurement (Sakano et al., arXiv:1205.3005)."}, "notes": ["The bands, and so the gap, were made self-consistent with spin–orbit coupling, with no atom moved.", "The crystal has an inversion, which with time reversal keeps every level twofold, so no band's spins are split.", "Coordinates of k are in the reciprocal axes of the conventional cell.", "The remaining notes are on the crystal's structure and ground state.", "r²SCAN+rVV10 puts Cu's and Ag's filled d levels too high, so such a compound's gap is typically 1 to 2 eV too narrow, and can close."], "caution": "The crystal's structure or ground state is in some doubt; see the notes after the results.", "values": {"r²SCAN_gap_without_the_coupling_eV": 2.41, "r²SCAN_gap_with_the_coupling_eV": 2.38, "valence_top_at": "zone-boundary point k = (1, 0, 0)", "conduction_bottom_at": "near k = (0.18, 0, 0.08)", "valence_spin_splitting_meV": 0, "valence_spin_splitting_coefficient_α_eV_Å": 0, "conduction_spin_splitting_meV": 0, "conduction_spin_splitting_coefficient_α_eV_Å": 0}, "structure": {"cell": {"a": 9.888, "b": 3.783, "c": 4.939, "beta": 96.2}, "sites": [["Ag", "2a", 0, 0, 0], ["Au", "2d", 0, 0.5, 0.5], ["Cl", "4i", 0.3294, 0, 0.779]], "relaxed_in": "r²SCAN+rVV10", "starting_structure": "a calculated one from the Alexandria database"}, "ground_state": {"method": "r²SCAN+rVV10", "program": "dft", "energy_above_hull_meV_per_atom": 59, "magnetic_order": "none"}, "notes_on_the_results": {"notes": ["Without the coupling, neither edge is a threefold level that lies clear of the other bands, so no split-off energy is given.", "The remaining notes are on the crystal's structure and ground state.", "The crystal's relaxation moved far from the starting structure."]}, "run_times": {"this_property": ["r²SCAN single point, 2 runs (4 atoms): 13 s (480 k-points) and 15 s (100 k-points) on 4 vCPUs (Intel Xeon).", "r²SCAN single point with band energies, 4 runs (4 atoms, 100 k-points): from 6 s (bands at 20 k-points) to 33 s (bands at 183 k-points) on 4 vCPUs (Intel Xeon), summing to 51 s.", "r²SCAN+SOC single point with band energies (4 atoms, 100 k-points, with a search for the band edges over many further k-points): 6 s on 16 vCPUs (Intel Xeon).", "Together these used 6.9 vCPU-minutes."]}}